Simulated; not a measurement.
{"formula": "Ba4Mg3Al", "space_group": "P4/mmm", "property": "Bader charges", "method": {"name": "r²SCAN, with Bader's analysis of the density", "program": "our DFT code", "known_error": "In our tests on over 100 crystals, our DFT code's and VASP's mean charges of an element differed by 0.01 e in the median, and by about 0.3 e at most, in perchlorates, where our DFT code's match a calculation with all the electrons."}, "notes": ["Sites are numbered by element in the order of the structure's list, and are given only where an element's atoms differ by 0.05 e or more.", "A Bader charge is not an oxidation state: in a salt it's usually smaller, and in an alloy it also counts how the atoms share the space.", "Our own script averages the atoms' charges, and gives any maximum of the density on a bond between two like atoms of a non-metal or metalloid to those atoms.", "Electrons between the atoms, as in an electride, count as an atom's unless the density has a maximum there."], "structure": {"cell": {"a": 4.285, "c": 17.525}, "sites": [["Ba", "2g", 0, 0, 0.1291], ["Ba", "2g", 0, 0, 0.3879], ["Mg", "1c", 0.5, 0.5, 0], ["Mg", "2h", 0.5, 0.5, 0.2568], ["Al", "1d", 0.5, 0.5, 0.5]], "relaxed_in": "r²SCAN", "starting_structure": "a calculated one from the Alexandria database"}, "values": {"mean_charges_e": {"Ba": 0.94, "Mg": -0.82, "Al": -1.31}, "charges_of_unlike_sites_e": {"Ba1": 0.89, "Ba2": 1.0, "Mg1": -0.89, "Mg2": -0.79}, "mean_basin_volumes_Å3": {"Ba": 35.0, "Mg": 45.6, "Al": 45.1}}, "ground_state": {"method": "r²SCAN", "program": "our DFT code", "energy_above_hull_meV_per_atom": 62, "magnetic_order": "none"}, "run_times": {"this_property": ["Our DFT code, r²SCAN single point with Bader charges (8 atoms, 256 k-points): 14 s on 4 vCPUs (AMD EPYC)."]}}